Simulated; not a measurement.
{"formula": "SrCaZnSb2", "space_group": "Cmc2_1", "property": "surface energy and band edges", "of": {"face": "(0 1 0)", "termination": "Sr, with Sb at 0.69 Å beneath it as cut"}, "method": {"name": "r²SCAN+rVV10 on a slab, with HSE06 for the band edges that are marked so", "program": "dft", "known_error": "In our tests on ten faces, ionisation energies were on average 0.4 eV off in HSE06 and 0.8 in r²SCAN, and up to 1.1 and 1.7 too low (MgO), and seven faces' affinities 0.3 and 0.4 eV off on average, and up to 0.9 and 1.2; the surface energy is untested."}, "notes": ["The cut breaks 12.1 Sr–Sb (3.31 Å) bonds per nm², besides 6.0 Sr–Zn (3.77 Å) contacts, for the two new faces together.", "The slab is bare and stoichiometric. A learned potential (PET-OMat) chose its cut and starting positions, from which r²SCAN+rVV10 relaxed it, with its middle held. A reconstruction may have been missed.", "The remaining notes are on the crystal's structure and ground state.", "With spin–orbit coupling a gap in r²SCAN+rVV10 is usually too narrow, so it needn't be nearer the real one than the gap without."], "caution": "The crystal's structure or ground state is in some doubt; see the notes after the results.", "structure": {"cell": {"a": 4.585, "b": 17.621, "c": 7.234}, "sites": [["Sr", "4a", 0, 0.202, 0], ["Ca", "4a", 0, 0.0168, 0.282], ["Zn", "4a", 0, 0.41, 0.1233], ["Sb", "4a", 0, 0.1629, 0.5261], ["Sb", "4a", 0, 0.4365, 0.5027]], "relaxed_in": "r²SCAN+rVV10", "starting_structure": "a calculated one from the Open Quantum Materials Database", "slab": {"atoms": 30, "thickness_A": 26.4, "surface_cell": {"a": 4.59, "b": 7.23, "gamma": 90.0}}}, "values": {"surface_energy_J_per_m2": 0.8, "ionisation_energy_eV": 2.64, "electron_affinity_eV": 2.24, "ionisation_energy_hse06_eV": 2.67, "electron_affinity_hse06_eV": 2.09, "gap_at_face_eV": 0.4, "tensile_surface_stress_averaged_over_directions_N_per_m": 0.4, "outer_atoms_move_out_from_slab_middle_A": {"Sr": -0.23}}, "ground_state": {"method": "r²SCAN+rVV10", "program": "dft", "energy_above_hull_meV_per_atom": 0, "magnetic_order": "none"}, "notes_on_the_results": {"notes": ["The values leave out spin–orbit coupling, which takes the crystal's gap from 0.40 to 0.25 eV, and can move both band edges.", "The remaining notes are on the crystal's structure and ground state.", "In r²SCAN+rVV10, a gap as narrow as this crystal's is often half the real one, or less."]}, "run_times": {"this_property": ["The learned potential PET-OMat, first guess at the structure, which DFT may not use (10 atoms): 9 s on 4 vCPUs (AMD EPYC).", "The learned potential PET-OMat, screening and relaxations of candidate slabs, 4 runs (at most 128 atoms): from 29 s (1 face) to 4.7 min (13 faces) on 16 vCPUs, summing to 7.2 min.", "r²SCAN+rVV10 single point, 19 runs: from 15 s (20 atoms, 80 k-points) to 7.5 min (80 atoms, 30 k-points, cell with vacuum) on 16 vCPUs (AMD EPYC), summing to 32 min.", "r²SCAN+rVV10 single point, 5 runs: from 21 s (10 atoms, 140 k-points) to 41 s (10 atoms, 147 k-points) on 4 vCPUs (AMD EPYC), summing to 2.2 min.", "r²SCAN+rVV10 relaxation in a fixed cell, 4 runs (cell with vacuum): from 19 s (20 atoms, 20 k-points, 4 steps) to 3.0 min (80 atoms, 8 k-points, 5 steps) on 16 vCPUs (AMD EPYC), summing to 4.6 min.", "r²SCAN+rVV10 single point with band energies, 2 runs (cell with vacuum): 53 s (30 atoms, 28 k-points, bands at 22 k-points) and 4.4 min (80 atoms, 8 k-points, bands at 14 k-points) on 16 vCPUs (AMD EPYC).", "r²SCAN+rVV10 single point with band energies, 2 runs (10 atoms, bands at 1 k-point): 9 s (48 k-points) and 12 s (80 k-points) on 4 vCPUs (AMD EPYC).", "HSE06 single point with band energies (10 atoms, 48 k-points, bands at 1 k-point): 26 s on 16 vCPUs (AMD EPYC).", "HSE06 single point, 2 runs (cell with vacuum): 43 s (20 atoms, 12 k-points) and 2.2 min (50 atoms, 3 k-points) on 16 vCPUs (AMD EPYC).", "Together these used 14 vCPU-hours.", "These runs were for 6 cuts of its faces together."]}}